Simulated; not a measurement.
{"formula": "HfMoAs", "space_group": "P-62m", "property": "phonon-limited electrical resistivity", "method": {"name": "Harmonic phonons and their coupling to the electrons by linear response in PBEsol, with spin–orbit coupling, and then the Boltzmann equation, whose result our own script scales to the converged plasma energy", "program": "dft", "known_error": "In our tests on 16 heavy metals it gave 0.6 to 1.3 times the measured resistivities, and typically 0.85 times."}, "notes": ["The mesh of phonons stands for a supercell 14 Å wide. The electrons' smearing of 0.4 eV, with which the phonons were calculated, can hide a weak charge-density wave. For the sums over the Fermi surface, the phonons and their coupling were interpolated onto a much denser mesh.", "The resistivity that is given without an axis is the inverse of the conductivity's mean over directions, the mean free path is a mean too, and the plasma energy a root mean square.", "In our tests on 19 superconductors, which were without spin–orbit coupling, λ in PBEsol missed the value inferred from experiment by a factor of 1.4 on average.", "It's in PBEsol since we don't run r²SCAN's linear response with spin–orbit coupling."], "caution": "Some of these results are doubtful; see the notes after them.", "structure": {"cell": {"a": 7.087, "c": 3.476}, "sites": [["Hf", "3f", 0.4, 0, 0], ["Mo", "3g", 0.7439, 0, 0.5], ["As", "1a", 0, 0, 0], ["As", "2d", "1/3", "2/3", 0.5]], "relaxed_in": "r²SCAN", "starting_structure": "a calculated one from the Alexandria database"}, "values": {"resistivity_300K_microohm_cm": 65, "resistivity_by_axis_300K_microohm_cm": {"a": 120, "c": 33}, "resistivity_rise_300K_percent_per_K": 0.37, "resistivity_77K_microohm_cm": 9.7, "resistivity_of_8nm_wire_along_best_of_three_axes_300K_microohm_cm": 47, "current_weighted_mean_free_path_300K_nm": 5.2, "drude_lifetime_300K_fs": 15, "electronic_thermal_conductivity_by_wiedemann_franz_300K_W_per_m_K": 11, "plasma_energy_eV": 2.2, "plasma_energy_by_axis_eV": {"a": 1.6, "c": 3.1}, "root_mean_square_fermi_speed_1e6_m_per_s": 0.28, "states_of_both_spins_at_fermi_level_per_eV_per_atom": 0.39, "electron_phonon_coupling_lambda": 0.29, "transport_electron_phonon_coupling": 0.3, "phonon_energy_below_which_half_of_the_transport_coupling_lies_meV": 18, "phonon_energy_below_which_half_of_the_resistivity_at_77K_lies_meV": 15}, "ground_state": {"method": "r²SCAN", "program": "dft", "energy_above_hull_meV_per_atom": 27, "magnetic_order": "none"}, "notes_on_the_results": {"notes": ["The values aren't for the structure given, but for the one to which it relaxes again in PBEsol without spin–orbit coupling, where its volume is 2.0% smaller.", "In μΩ cm, the resistivity is 1207 times the transport coupling, λ_tr, over the square of the plasma energy in eV, times 0.95 for how fully 300 K excites the phonons, and times 0.93 for the rest: the current favours the states that scatter least, and the bands change within kT of the Fermi level. The rise with temperature and the value at 77 K are by Ziman's formula, which at 77 K lay 10 to 80% above the full Boltzmann equation in our tests.", "The wire is a square one along c, the best of three directions at right angles, whose walls scatter every electron diffusely. Wires in other directions may differ: in our two tests on cubic metals, they gave up to 7% more in NiAl, and about twice as much in ReO₃.", "The mean free path isn't scaled to the converged plasma energy, and its convergence with the mesh for the Fermi surface wasn't checked. With an eighth of the points on the mesh for the Fermi surface, the resistivity comes out 2% lower, and changes by up to 2% along single directions, and the wire's differs by 1%. The full mesh's density of states is within 3% of the converged one. The phonons' own mesh wasn't refined."]}, "run_times": {"this_property": ["PBEsol single point, 2 runs (9 atoms): 8 s (112 k-points) and 31 s (686 k-points) on 4 vCPUs (Intel Xeon).", "PBEsol relaxation (9 atoms, 297 k-points, 6 steps): 23 s on 4 vCPUs (Intel Xeon).", "PBEsol+SOC DFPT electron–phonon coupling with its ground state, Boltzmann resistivity and Eliashberg equations (9 atoms, 128 k-points, 16-point q-mesh, 3,456-point fine k- and q-mesh): 28 min on 60 vCPUs (Intel Xeon).", "Together these used 28 vCPU-hours."]}}